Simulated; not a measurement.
{"material": "amorphous B₄₆Na₂₀Si₂₀Ge₁₄ oxide", "family": "silicate glasses and oxynitrides", "design": {"base": "B", "second": "Na", "second_percent": 20, "third": "Si", "third_percent": 20, "fourth": "Ge", "fourth_percent": 14, "nitrogen": 0}, "nominal_atomic_percent": {"B": 18.62, "Ge": 5.67, "Na": 8.1, "O": 59.51, "Si": 8.1}, "method": "One cell of this glass, which learned potentials quenched from the melt and DFT then relaxed. One cell's values scatter about the glass's. Springs kept the hot anions from pairing. So fast a quench leaves more disorder than a real glass has, and the composition may really crystallise or unmix. VASP then calculated the cells in r²SCAN+rVV10 at one k-point, without spin. A cell counts as relaxed if no force is over 0.15 eV/Å. A learned potential proposes how the ions follow a strain or a field, and directions in which it slides are pinned. That can leave one cell's modulus a fifth too high. The moduli are Voigt's averages, an upper bound. Neighbours are counted within 1.32 times the cation's usual distance to its three nearest anions, and their means are over the cations. The mean bond length averages each kind of bond's median. The formation energy is from the elements' crystals and molecules, whose runs had their own cutoff and k-meshes, with no correction. The electrons' responses are plain r²SCAN's. The spectrum is of independent electrons on a finer mesh, with the empty bands raised by HSE06's shift. Tauc's line is fitted where α is 30,000 to 100,000 per cm, and no gap is given where it ends well below the cells' lowest transitions. The index is at 633 nm, from ε∞ in a finite field, with that spectrum's dispersion.", "check_against_measurements": {"summary": "Against measurements on dense films and bulk glasses of oxides and oxynitrides, this method's mean error, and its root-mean-square error in a change, were: density 1% low and 5% (45 cases); Young's modulus 18% low and 21% (29 cases); index 1% high and 3% (34 cases); dielectric constant κ 3% low and 37% (76 cases); Tauc gap 13% low and 23% (31 cases, and 1 with no value). Over amorphous materials of all sorts, they were 1% high and 2% for 50 bond lengths, and 1% high and 13% for 53 coordination numbers. No formation energy or thermal conductivity was compared.", "properties": {"density": {"bar": "met", "least_change_taken_as_resolved": "12%"}, "Young's modulus": {"bar": "missed, with an error in a change of 21% (23% among films), against a bar of 11% and 64% for predicting no change", "least_change_taken_as_resolved": "26%"}, "refractive index": {"bar": "missed, with an error in a change of 4.1% among films, against a bar of 3.5% and 19% for predicting no change", "least_change_taken_as_resolved": "7%"}, "dielectric constant κ": {"bar": "missed, with an error in a change of 37% (45% among films), against a bar of 15% and 90% for predicting no change", "least_change_taken_as_resolved": "57%"}, "Tauc gap": {"bar": "missed, with an error in a change of 23%, against a bar of 9% and 39% for predicting no change", "least_change_taken_as_resolved": "26%"}, "mean bond length": {"bar": "missed, with an error in a change of 2.7% among films, against a bar of 2% and 22% for predicting no change", "least_change_taken_as_resolved": "4%"}, "mean coordination number": {"bar": "missed, with an error in a change of 13% (15% among films), against a bar of 10% and 69% for predicting no change", "least_change_taken_as_resolved": "17%"}}}, "atoms_in_the_cell": {"B": 20, "Ge": 5, "Na": 8, "O": 60, "Si": 8}, "density_g_per_cm3": 2.587, "mean_coordination": 4.122, "mean_bond_length_angstrom": 1.792, "formation_energy_ev_per_atom": -2.497, "static_dielectric_constant": 5.191, "refractive_index": 1.537, "tauc_gap_ev": 6.347, "electronic_dielectric_constant": 2.333, "hse06_gap_between_levels_at_gamma_ev": 5.594, "failures": ["It gave no elastic constants."], "structure_from_the_learned_potential": {"cubic_cell_side_angstrom": 10.848, "positions_angstrom": {"B": [[10.638, 3.671, 3.836], [0.074, 8.065, 1.879], [3.576, 2.93, 0.656], [5.54, 5.203, 3.012], [4.483, 8.581, 0.531], [0.108, 8.916, 10.455], [8.497, 6.288, 6.314], [10.384, 10.427, 1.346], [5.071, 7.638, 2.683], [5.33, 1.201, 4.817], [10.179, 2.989, 9.855], [1.676, 0.093, 4.004], [6.825, 8.901, 3.873], [3.447, 1.752, 3.042], [7.503, 0.433, 4.493], [0.82, 9.584, 8.18], [7.289, 3.861, 1.809], [5.263, 3.899, 6.729], [7.368, 4.563, 10.838], [2.703, 7.808, 1.968]], "Ge": [[5.119, 9.987, 6.891], [6.399, 5.263, 8.203], [1.184, 5.48, 5.557], [7.411, 8.242, 7.762], [6.233, 10.097, 9.77]], "Na": [[3.987, 7.361, 8.65], [6.071, 2.117, 9.501], [4.19, 6.968, 5.422], [7.661, 7.311, 1.302], [4.024, 9.764, 3.923], [7.611, 3.693, 5.016], [6.093, 1.448, 1.779], [10.446, 5.423, 0.917]], "O": [[3.646, 7.572, 2.939], [4.672, 0.327, 5.644], [6.66, 0.391, 0.054], [2.875, 2.871, 3.749], [3.67, 1.998, 1.599], [9.614, 3.024, 0.224], [10.297, 8.508, 4.833], [1.047, 0.074, 8.405], [0.822, 9.106, 6.925], [10.208, 1.075, 6.654], [4.484, 5.056, 3.879], [3.162, 8.194, 0.701], [6.749, 9.292, 6.504], [5.635, 8.237, 3.924], [10.078, 1.877, 9.095], [9.983, 7.107, 2.574], [6.264, 7.059, 8.295], [7.778, 5.269, 6.805], [6.806, 10.273, 3.87], [2.652, 0.523, 3.177], [0.617, 0.876, 4.337], [4.735, 3.12, 5.706], [3.915, 2.698, 10.138], [10.666, 10.203, 0.018], [8.04, 5.006, 1.149], [6.434, 4.176, 2.912], [2.698, 4.672, 5.673], [6.087, 3.433, 7.712], [1.411, 7.71, 2.302], [0.583, 8.7, 9.189], [8.08, 2.706, 2.266], [1.642, 7.147, 5.37], [6.729, 1.448, 4.989], [7.966, 8.224, 3.613], [4.916, 5.253, 9.49], [5.386, 8.521, 1.551], [5.11, 5.251, 6.76], [10.608, 3.318, 2.52], [0.402, 4.846, 4.141], [8.984, 6.217, 4.988], [10.754, 7.845, 0.429], [4.865, 8.98, 10.135], [3.229, 4.299, 0.685], [5.736, 6.377, 2.383], [6.578, 3.545, 0.51], [10.563, 9.442, 2.249], [9.968, 2.918, 4.793], [9.946, 0.826, 1.754], [8.852, 0.478, 4.526], [4.814, 1.499, 3.59], [7.679, 9.181, 9.22], [7.574, 5.003, 9.591], [1.272, 2.654, 7.69], [3.963, 8.754, 6.862], [2.467, 4.734, 8.894], [0.48, 5.169, 7.123], [1.821, 9.671, 4.543], [8.774, 7.459, 7.006], [5.505, 0.056, 8.35], [0.011, 4.124, 9.475]], "Si": [[10.12, 1.301, 5.071], [1.097, 4.175, 8.253], [9.547, 2.366, 1.69], [3.691, 3.881, 4.673], [0.268, 1.395, 7.943], [0.936, 8.622, 5.415], [9.352, 7.501, 4.013], [3.694, 4.343, 9.911]]}}, "structure_relaxed_by_dft": {"cubic_cell_side_angstrom": 10.773, "positions_angstrom": {"B": [[10.624, 3.659, 3.746], [0.104, 7.969, 1.856], [3.54, 2.928, 0.609], [5.442, 5.153, 2.989], [4.455, 8.515, 0.658], [0.357, 8.834, 10.373], [8.377, 6.219, 6.203], [10.39, 10.342, 1.295], [5.042, 7.617, 2.814], [5.162, 1.467, 4.942], [10.098, 2.925, 9.755], [1.65, 0.027, 3.892], [6.787, 8.912, 3.952], [3.378, 1.714, 2.973], [7.355, 0.539, 4.529], [1.029, 9.521, 8.098], [7.202, 3.827, 1.762], [5.231, 3.727, 6.621], [7.282, 4.541, 10.713], [2.682, 7.713, 2.098]], "Ge": [[5.005, 10.021, 6.929], [6.305, 5.193, 8.064], [1.185, 5.439, 5.488], [7.284, 8.186, 7.661], [6.228, 9.988, 9.796]], "Na": [[3.817, 7.406, 8.728], [6.017, 2.06, 9.467], [4.219, 6.973, 5.543], [7.574, 7.296, 1.337], [4.132, 9.867, 3.923], [7.673, 3.712, 4.857], [6.054, 1.384, 1.86], [10.339, 5.388, 0.803]], "O": [[3.622, 7.544, 3.083], [4.558, 0.473, 5.745], [6.734, 0.352, 0.138], [2.713, 2.806, 3.673], [3.657, 2.002, 1.549], [9.464, 2.98, 0.165], [10.328, 8.308, 4.772], [1.254, 0.093, 8.291], [0.806, 9.052, 6.859], [10.233, 1.043, 6.588], [4.351, 4.97, 3.806], [3.149, 8.072, 0.818], [6.644, 9.337, 6.487], [5.641, 8.165, 4.054], [10.123, 1.777, 9.048], [9.833, 7.052, 2.462], [6.078, 6.992, 8.024], [7.695, 5.18, 6.715], [6.66, 10.283, 3.927], [2.591, 0.472, 3.029], [0.55, 0.758, 4.203], [4.671, 2.948, 5.559], [3.823, 2.695, 9.995], [0.023, 10.119, 10.767], [7.939, 4.994, 1.11], [6.323, 4.119, 2.855], [2.62, 4.496, 5.679], [6.028, 3.293, 7.621], [1.383, 7.58, 2.409], [0.935, 8.634, 9.141], [8.016, 2.695, 2.248], [1.775, 7.069, 5.408], [6.623, 1.58, 5.014], [7.962, 8.319, 3.64], [4.865, 5.216, 9.352], [5.337, 8.548, 1.704], [5.049, 5.068, 6.593], [10.556, 3.284, 2.434], [0.427, 4.869, 4.026], [8.833, 6.134, 4.863], [0.084, 7.756, 0.395], [4.856, 8.876, 10.181], [3.216, 4.312, 0.654], [5.685, 6.361, 2.439], [6.505, 3.502, 0.456], [10.519, 9.355, 2.206], [10.0, 2.91, 4.737], [9.882, 0.797, 1.669], [8.715, 0.557, 4.541], [4.699, 1.489, 3.601], [7.596, 8.985, 9.197], [7.484, 4.992, 9.465], [1.311, 2.683, 7.609], [3.833, 8.792, 6.929], [2.391, 4.798, 8.819], [0.395, 5.16, 7.025], [1.882, 9.574, 4.494], [8.638, 7.411, 6.867], [5.46, 0.071, 8.431], [10.726, 4.091, 9.373]], "Si": [[10.064, 1.28, 5.015], [1.046, 4.193, 8.161], [9.468, 2.331, 1.636], [3.567, 3.795, 4.584], [0.384, 1.368, 7.864], [1.02, 8.522, 5.376], [9.277, 7.437, 3.94], [3.625, 4.343, 9.796]]}}, "run_times": ["melt and quench on the learned potential PET-MAD-S 1.6 (with VASP's single points, to correct its pressure), 6 runs (96 to 101 atoms): 6,578 to 14,777 s each on 4 vCPUs (AMD EPYC).", "r²SCAN+rVV10 relaxation in VASP, 6 runs (96 to 101 atoms): 758 to 1,376 s each on 16 vCPUs (AMD EPYC).", "r²SCAN response to a field in VASP, 4 runs (96 to 101 atoms): 1,434 to 2,473 s each on 16 vCPUs (AMD EPYC).", "r²SCAN+rVV10 force constants in VASP, 4 runs (96 to 101 atoms): 939 to 1,616 s each on 16 vCPUs (AMD EPYC).", "r²SCAN+rVV10 elastic constants in VASP, 6 runs (96 to 101 atoms): 1,551 to 2,439 s each on 16 vCPUs (AMD EPYC).", "HSE06 levels in VASP, 4 runs (96 to 101 atoms): 122 to 182 s each on 16 vCPUs (AMD EPYC).", "r²SCAN optical spectrum in VASP, 4 runs (96 to 101 atoms): 528 to 898 s each on 16 vCPUs (AMD EPYC, Intel Xeon).", "r²SCAN response to a field in VASP (again, by damped steps, as the Born charges had missed their sum rule), 3 runs (96 to 101 atoms): 1,917 to 3,921 s each on 16 vCPUs (AMD EPYC)."]}